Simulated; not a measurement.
{"formula": "V3CrRh", "space_group": "C2/m", "property": "plasma frequency and Fermi velocity", "method": {"name": "r²SCAN", "program": "The DFT code and BoltzTraP2 26.3.1", "known_error": "In our tests on 28 metals, its plasma frequencies missed the measured ones by 13% in the median and were mostly too high, most of all in the magnets Fe and FeSn, at 1.7 and 2.6 times the measured."}, "notes": ["BoltzTraP2 interpolated the bands from 3944 irreducible k-points. The sums over the Fermi surface are at 300 K, without spin–orbit coupling. The plasma frequency is Drude's, unscreened. All electrons are taken to have one mean free path λ, which isn't calculated. Correlations that make electrons heavier are left out.", "These are the figures of the magnetic order that is given, and can change much with that order.", "The remaining notes are on the crystal's structure and ground state.", "r²SCAN puts the magnetic metals Cr, Fe and Co too low in energy beside many of their compounds, so one that has been made can seem unstable, most of all where that element is among its competing phases.", "r²SCAN can give a metal moments that are too large, or that the real one lacks, and can choose the wrong order."], "caution": "The crystal's structure or ground state is in some doubt; see the notes after the results.", "structure": {"cell": {"a": 12.551, "b": 4.13, "c": 5.289, "beta": 106.91}, "sites": [["V", "4i", 0.2042, 0, 0.3017], ["V", "4i", 0.3973, 0, 0.1067], ["V", "4i", 0.3997, 0, 0.6055], ["Cr", "4i", 0.2052, 0, 0.8047], ["Rh", "2a", 0, 0, 0], ["Rh", "2c", 0, 0, 0.5]], "relaxed_in": "r²SCAN", "starting_structure": "a calculated one from the Alexandria database"}, "values": {"plasma_frequency_eV": 3.32, "rms_fermi_velocity_1e5_m_per_s": 2.57, "resistivity_times_mean_free_path_1e-16_ohm_m2": 12.9, "lowest_plasma_frequency_eV": 3.01, "highest_plasma_frequency_eV": 3.55, "resistivity_times_mean_free_path_along_best_axis_1e-16_ohm_m2": 11.2, "resistivity_times_mean_free_path_along_worst_axis_1e-16_ohm_m2": 15.3, "spin_polarisation_of_current_percent": -10}, "ground_state": {"method": "r²SCAN", "program": "dft", "energy_above_hull_meV_per_atom": 133, "magnetic_order": "ferrimagnetic", "kind_of_order_is_decided_in_this_method": false}, "notes_on_the_results": {"notes": ["The plasma frequency is 3.55 eV at 6° from a, 3.38 along b and 3.01 at 6° from the normal to the ab plane, with a root mean square of 3.32.", "The resistivity times λ is 11.2 × 10⁻¹⁶ Ω m² at 4° from a, 12.8 along b and 15.3 at 4° from the normal to the ab plane, with a harmonic mean of 12.9.", "The mean plasma frequency is 2.23 eV for the majority spin and 2.46 eV for the minority spin, which add in squares. In these sums the two spins have 0.40 and 0.43 states per eV and atom, with root-mean-square velocities of 2.49 and 2.65 × 10⁵ m/s. With one relaxation time, the current's spin polarisation is 10%, in favour of the minority spin.", "The remaining notes are on the crystal's structure and ground state.", "The magnetic order is undecided, since the lowest states are too close to rank with confidence."]}, "run_times": {"this_property": ["r²SCAN single point with band energies, 15 runs (10 atoms, 768 k-points, spin-polarised): from 18 s (bands at 165 k-points) to 52 s (bands at 563 k-points) on 16 vCPUs, summing to 8.9 min.", "BoltzTraP2, band interpolation and Boltzmann transport, 3 runs (10 atoms): from 6 s (16 bands, 165 irreducible k-points) to 11 s (17 bands, 1,234 irreducible k-points) on 4 vCPUs (AMD EPYC), summing to 25 s.", "BoltzTraP2, band interpolation and Boltzmann transport (10 atoms, 17 bands, 3,944 irreducible k-points): 40 s on 32 vCPUs (Intel Xeon).", "Together these used 2.8 vCPU-hours."]}}